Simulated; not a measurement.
{"formula": "MnTa2O6", "space_group": "Pbcn", "property": "orbital make-up of the electronic states", "method": {"name": "r²SCAN+U (U = 1.7 eV on Mn), with Löwdin's projections of the states", "program": "our DFT code", "known_error": "In our tests on eleven compounds of Cr to Ni, VASP's U, which acts on other orbitals than our DFT code's, gave the d states 1 to 9 points more of the valence edge, in one made the lowest empty state another band's, and moved the d states' centre up by up to 0.4 eV and the anion's p down by up to 0.6 in the five where those were compared, while another choice of orbitals often changes a share by 10 to 60% of itself."}, "notes": ["Our DFT code projects the states on free atoms' orbitals, made orthogonal by Löwdin's method, and our own script averages over energy, so counts and shares are approximate.", "A shell's centre is the mean energy of the middle 80% of its filled states, over all its element's atoms, and its marks are the means around their 10% and 90% points. Its count includes its share of the bonds, so a formally empty shell has one too.", "What a shell has below the lowest energy that is counted, as in the 2s bands of N, O and F, is left out, so its count can be short.", "Energies are from the valence-band top, and states are counted down to −12 eV. A shell may have gaps between its marks, so its centre is a mean and needn't be a level. Weight in a distant band can pull a mark far out, and the centre too.", "The U lowers the filled states of the shell that it acts on and raises the empty ones, so these figures depend on its size.", "The shares of the highest filled and the lowest empty state are means over any states that are degenerate with them. Those within 0.3 eV can differ, since a flatter band nearby can outweigh that state.", "The rest of the states lies in shells that aren't named, such as most elements' outer s, or in no orbital, as between the atoms. Most metals' empty p shells aren't projected on, so their neighbours' counts and shares take in part of that weight.", "These states are calculated without spin–orbit coupling, which would split Ta 5d.", "The remaining notes are on the crystal's structure and ground state.", "In our tests on oxides of divalent Mn or Ni, the gap in r²SCAN with a U was mostly too narrow, by up to 1.8 eV.", "r²SCAN+U can choose the wrong magnetic order, or give one to a crystal that really has none."], "structure": {"cell": {"a": 14.458, "b": 5.787, "c": 5.091}, "sites": [["Mn", "4c", 0, 0.1732, 0.25], ["Ta", "8d", 0.1624, 0.3234, 0.7354], ["O", "8d", 0.0821, 0.1172, 0.5956], ["O", "8d", 0.0996, 0.4014, 0.0589], ["O", "8d", 0.2442, 0.3716, 0.4101]], "relaxed_in": "r²SCAN+U (U = 1.7 eV on Mn)", "starting_structure": "a measured one from the Crystallography Open Database"}, "values": {"filled_shells": {"Mn 3d": {"electrons_per_atom": 5.1, "centre_eV": -2.06, "lower_mark_eV": -4.8, "upper_mark_eV": -0.2}, "Ta 5d": {"electrons_per_atom": 2.3, "centre_eV": -4.9, "lower_mark_eV": -6.4, "upper_mark_eV": -2.4}, "O 2p": {"electrons_per_atom": 4.9, "centre_eV": -3.73, "lower_mark_eV": -6.0, "upper_mark_eV": -1.9}}, "shares_within_0.3_eV_of_the_valence_band_top_percent": {"Mn 3d": 56, "O 2p": 33, "Ta 5d": 7, "the rest": 4}, "shares_within_0.3_eV_of_the_conduction_band_bottom_percent": {"Ta 5d": 76, "O 2p": 16, "Mn 3d": 2, "the rest": 5}, "shares_of_the_highest_filled_state_percent": {"Mn 3d": 53, "O 2p": 37, "Ta 5d": 6, "the rest": 4}, "shares_of_the_lowest_empty_state_percent": {"Ta 5d": 72, "O 2p": 17, "Mn 3d": 3, "the rest": 7}}, "ground_state": {"method": "r²SCAN+U", "program": "our DFT code", "energy_above_hull_meV_per_atom": 0, "magnetic_order": "antiferromagnetic"}, "run_times": {"this_property": ["Our DFT code, r²SCAN+U single point with density of states (36 atoms, 75 k-points, 440-point k-mesh for the density of states, spin-polarised): 4.7 min on 16 vCPUs (AMD EPYC)."]}}